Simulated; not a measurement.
{"series": "Core levels of the products of the adsorption of WCl6 on bare silicides and aluminides", "what_changes": "the compound", "about": "These values are gathered from the members' own records, and the series may have further members that aren't given here. A pair of members is compared in the methods that have both. The methods disagree on it if two put it in opposite orders, each by more than any stated margin, and it's otherwise too close to tell if one is within that margin. Signs are counted likewise. A percentage is null where the mean size is within the margin. Agreement between methods doesn't show that they're right.", "quantities": [{"quantity": "W 4f7/2 binding energy from the Fermi level, in eV", "methods_and_checks": ["Plane-wave PAW DFT in VASP 6.6.1, as the difference of total energies with and without a core hole, corrected on a surface for the hole's periodic images. Each functional takes the same structure, which r²SCAN+rVV10 in our DFT code relaxed, mostly from a learned potential's proposal. Each element's binding energies are tied to one measured line, so the functionals' agreement on their size shows little, and it's their changes between members that test them. The runs have a frozen core, and on our test molecules r²SCAN's 2p shifts of Al, Si, P and S were on average 6 to 7% larger than all-electron PySCF's, by up to 0.6 eV, and some metals' were off by as large a share or more. A small shift whose initial- and final-state parts nearly cancel can be off by a larger one. A member with unlike atoms of an element gives the sort that its note names. Unless the quantity names an element, that atom can be of another element from one member to the next, as the one that binds comes first. Outside metals each face has its own zero, its vacuum level, so a change of binding energy between faces includes that of their potentials, and spectra wouldn't show it as it stands. Members can differ in their site and coverage, and their own records have the known errors."], "members": [{"member": "bare C54-TiSi₂(001)", "note": "4f7/2 of W in Cl3W, bonded to 3 Cl, and to 2 Si and 2 Ti of the surface; its sort is unchecked against measurements", "r²SCAN": 31.45, "RPBE": 31.4, "PBEsol": 31.38}, {"member": "bare CoSi₂(111), ending in a Si–Co–Si trilayer", "note": "4f7/2 of W in Cl5W, bonded to 5 Cl, and to Co and Si of the surface; its sort is unchecked against measurements", "r²SCAN": 32.44, "RPBE": 32.39, "PBEsol": 32.37}, {"member": "bare NiSi(010), in the setting Pnma, whose b is the shortest axis", "note": "4f7/2 of W in Cl4W, bonded to 4 Cl, and to Si and 2 Ni of the surface; its sort is unchecked against measurements", "r²SCAN": 32.28, "RPBE": 32.21, "PBEsol": 32.2}, {"member": "bare NiAl(110)", "note": "4f7/2 of W in Cl4W, bonded to 4 Cl, and to Ni and Al of the surface; its sort is unchecked against measurements", "r²SCAN": 31.88, "RPBE": 31.91, "PBEsol": 31.92}, {"member": "bare RuAl(110)", "note": "4f7/2 of W in Cl4W, bonded to 4 Cl, and to 2 Ru and 2 Al of the surface; its sort is unchecked against measurements", "r²SCAN": 32.6, "RPBE": 32.55, "PBEsol": 32.53}], "agreement": {"margin": 0.1, "all methods": {"on_each_member's_sign": {"agree": 5, "disagree": 0}, "on_each_pair's_order": {"agree": 10, "disagree": 0}}, "RPBE against r²SCAN": {"on_each_member's_sign": {"agree": 5, "disagree": 0}, "on_each_pair's_order": {"agree": 10, "disagree": 0}, "mean_difference": -0.038, "mean_absolute_difference_as_percent_of_the_mean_size": 0.2, "mean_absolute_difference_in_changes_between_members_as_percent_of_their_mean_size": 7.0}, "PBEsol against r²SCAN": {"on_each_member's_sign": {"agree": 5, "disagree": 0}, "on_each_pair's_order": {"agree": 10, "disagree": 0}, "mean_difference": -0.05, "mean_absolute_difference_as_percent_of_the_mean_size": 0.2, "mean_absolute_difference_in_changes_between_members_as_percent_of_their_mean_size": 8.4}}}, {"quantity": "shift from free WCl6's W bonded to 6 Cl, in eV", "methods_and_checks": ["Plane-wave PAW DFT in VASP 6.6.1, as the difference of total energies with and without a core hole, corrected on a surface for the hole's periodic images. Each functional takes the same structure, which r²SCAN+rVV10 in our DFT code relaxed, mostly from a learned potential's proposal. Each element's binding energies are tied to one measured line, so the functionals' agreement on their size shows little, and it's their changes between members that test them. The runs have a frozen core, and on our test molecules r²SCAN's 2p shifts of Al, Si, P and S were on average 6 to 7% larger than all-electron PySCF's, by up to 0.6 eV, and some metals' were off by as large a share or more. A small shift whose initial- and final-state parts nearly cancel can be off by a larger one. A member with unlike atoms of an element gives the sort that its note names. Unless the quantity names an element, that atom can be of another element from one member to the next, as the one that binds comes first. Outside metals each face has its own zero, its vacuum level, so a change of binding energy between faces includes that of their potentials, and spectra wouldn't show it as it stands. Members can differ in their site and coverage, and their own records have the known errors."], "members": [{"member": "bare C54-TiSi₂(001)", "note": "4f7/2 of W in Cl3W, bonded to 3 Cl, and to 2 Si and 2 Ti of the surface; counted from free WCl6's W bonded to 6 Cl; its sort is unchecked against measurements", "r²SCAN": -7.96, "RPBE": -7.59, "PBEsol": -7.39}, {"member": "bare CoSi₂(111), ending in a Si–Co–Si trilayer", "note": "4f7/2 of W in Cl5W, bonded to 5 Cl, and to Co and Si of the surface; counted from free WCl6's W bonded to 6 Cl; its sort is unchecked against measurements", "r²SCAN": -5.44, "RPBE": -5.2, "PBEsol": -5.05}, {"member": "bare NiSi(010), in the setting Pnma, whose b is the shortest axis", "note": "4f7/2 of W in Cl4W, bonded to 4 Cl, and to Si and 2 Ni of the surface; counted from free WCl6's W bonded to 6 Cl; its sort is unchecked against measurements", "r²SCAN": -6.17, "RPBE": -5.9, "PBEsol": -5.69}, {"member": "bare NiAl(110)", "note": "4f7/2 of W in Cl4W, bonded to 4 Cl, and to Ni and Al of the surface; counted from free WCl6's W bonded to 6 Cl; its sort is unchecked against measurements", "r²SCAN": -6.47, "RPBE": -6.12, "PBEsol": -5.89}, {"member": "bare RuAl(110)", "note": "4f7/2 of W in Cl4W, bonded to 4 Cl, and to 2 Ru and 2 Al of the surface; counted from free WCl6's W bonded to 6 Cl; its sort is unchecked against measurements", "r²SCAN": -5.82, "RPBE": -5.52, "PBEsol": -5.29}], "agreement": {"margin": 0.1, "all methods": {"on_each_member's_sign": {"agree": 5, "disagree": 0}, "on_each_pair's_order": {"agree": 10, "disagree": 0}}, "RPBE against r²SCAN": {"on_each_member's_sign": {"agree": 5, "disagree": 0}, "on_each_pair's_order": {"agree": 10, "disagree": 0}, "mean_difference": 0.306, "mean_absolute_difference_as_percent_of_the_mean_size": 4.8, "mean_absolute_difference_in_changes_between_members_as_percent_of_their_mean_size": 6.0}, "PBEsol against r²SCAN": {"on_each_member's_sign": {"agree": 5, "disagree": 0}, "on_each_pair's_order": {"agree": 10, "disagree": 0}, "mean_difference": 0.51, "mean_absolute_difference_as_percent_of_the_mean_size": 8.0, "mean_absolute_difference_in_changes_between_members_as_percent_of_their_mean_size": 8.3}}}, {"quantity": "Cl 2p3/2 binding energy from the Fermi level, in eV", "methods_and_checks": ["Plane-wave PAW DFT in VASP 6.6.1, as the difference of total energies with and without a core hole, corrected on a surface for the hole's periodic images. Each functional takes the same structure, which r²SCAN+rVV10 in our DFT code relaxed, mostly from a learned potential's proposal. Each element's binding energies are tied to one measured line, so the functionals' agreement on their size shows little, and it's their changes between members that test them. The runs have a frozen core, and on our test molecules r²SCAN's 2p shifts of Al, Si, P and S were on average 6 to 7% larger than all-electron PySCF's, by up to 0.6 eV, and some metals' were off by as large a share or more. A small shift whose initial- and final-state parts nearly cancel can be off by a larger one. A member with unlike atoms of an element gives the sort that its note names. Unless the quantity names an element, that atom can be of another element from one member to the next, as the one that binds comes first. Outside metals each face has its own zero, its vacuum level, so a change of binding energy between faces includes that of their potentials, and spectra wouldn't show it as it stands. Members can differ in their site and coverage, and their own records have the known errors."], "members": [{"member": "bare C54-TiSi₂(001)", "note": "2p3/2 of Cl, bonded to Ti of the surface; its sort is unchecked against measurements", "r²SCAN": 197.86, "RPBE": 197.89, "PBEsol": 197.94}, {"member": "bare CoSi₂(111), ending in a Si–Co–Si trilayer", "note": "2p3/2 of Cl, bonded to Si of the surface; its sort is unchecked against measurements", "r²SCAN": 198.28, "RPBE": 198.31, "PBEsol": 198.34}, {"member": "bare NiSi(010), in the setting Pnma, whose b is the shortest axis", "note": "2p3/2 of Cl, bonded to Si of the surface; its sort is unchecked against measurements", "r²SCAN": 198.51, "RPBE": 198.53, "PBEsol": 198.56}, {"member": "bare NiAl(110)", "note": "2p3/2 of Cl, bonded to Al and 2 Ni of the surface; its sort is unchecked against measurements", "r²SCAN": 198.99, "RPBE": 199.01, "PBEsol": 199.07}, {"member": "bare RuAl(110)", "note": "2p3/2 of Cl, bonded to Al and 2 Ru of the surface; its sort is unchecked against measurements", "r²SCAN": 198.78, "RPBE": 198.84, "PBEsol": 198.9}], "agreement": {"margin": 0.1, "all methods": {"on_each_member's_sign": {"agree": 5, "disagree": 0}, "on_each_pair's_order": {"agree": 10, "disagree": 0}}, "RPBE against r²SCAN": {"on_each_member's_sign": {"agree": 5, "disagree": 0}, "on_each_pair's_order": {"agree": 10, "disagree": 0}, "mean_difference": 0.032, "mean_absolute_difference_as_percent_of_the_mean_size": 0.0, "mean_absolute_difference_in_changes_between_members_as_percent_of_their_mean_size": 3.3}, "PBEsol against r²SCAN": {"on_each_member's_sign": {"agree": 5, "disagree": 0}, "on_each_pair's_order": {"agree": 10, "disagree": 0}, "mean_difference": 0.078, "mean_absolute_difference_as_percent_of_the_mean_size": 0.0, "mean_absolute_difference_in_changes_between_members_as_percent_of_their_mean_size": 5.8}}}, {"quantity": "shift from free WCl6's Cl bonded to W, in eV", "methods_and_checks": ["Plane-wave PAW DFT in VASP 6.6.1, as the difference of total energies with and without a core hole, corrected on a surface for the hole's periodic images. Each functional takes the same structure, which r²SCAN+rVV10 in our DFT code relaxed, mostly from a learned potential's proposal. Each element's binding energies are tied to one measured line, so the functionals' agreement on their size shows little, and it's their changes between members that test them. The runs have a frozen core, and on our test molecules r²SCAN's 2p shifts of Al, Si, P and S were on average 6 to 7% larger than all-electron PySCF's, by up to 0.6 eV, and some metals' were off by as large a share or more. A small shift whose initial- and final-state parts nearly cancel can be off by a larger one. A member with unlike atoms of an element gives the sort that its note names. Unless the quantity names an element, that atom can be of another element from one member to the next, as the one that binds comes first. Outside metals each face has its own zero, its vacuum level, so a change of binding energy between faces includes that of their potentials, and spectra wouldn't show it as it stands. Members can differ in their site and coverage, and their own records have the known errors."], "members": [{"member": "bare C54-TiSi₂(001)", "note": "2p3/2 of Cl, bonded to Ti of the surface; counted from free WCl6's Cl bonded to W; its sort is unchecked against measurements", "r²SCAN": -4.07, "RPBE": -4.03, "PBEsol": -3.9}, {"member": "bare CoSi₂(111), ending in a Si–Co–Si trilayer", "note": "2p3/2 of Cl, bonded to Si of the surface; counted from free WCl6's Cl bonded to W; its sort is unchecked against measurements", "r²SCAN": -2.12, "RPBE": -2.22, "PBEsol": -2.14}, {"member": "bare NiSi(010), in the setting Pnma, whose b is the shortest axis", "note": "2p3/2 of Cl, bonded to Si of the surface; counted from free WCl6's Cl bonded to W; its sort is unchecked against measurements", "r²SCAN": -2.46, "RPBE": -2.52, "PBEsol": -2.39}, {"member": "bare NiAl(110)", "note": "2p3/2 of Cl, bonded to Al and 2 Ni of the surface; counted from free WCl6's Cl bonded to W; its sort is unchecked against measurements", "r²SCAN": -1.88, "RPBE": -1.96, "PBEsol": -1.81}, {"member": "bare RuAl(110)", "note": "2p3/2 of Cl, bonded to Al and 2 Ru of the surface; counted from free WCl6's Cl bonded to W; its sort is unchecked against measurements", "r²SCAN": -2.17, "RPBE": -2.17, "PBEsol": -1.99}], "agreement": {"margin": 0.1, "all methods": {"on_each_member's_sign": {"agree": 5, "disagree": 0}, "on_each_pair's_order": {"agree": 9, "disagree": 0, "too_close_to_tell": 1}}, "RPBE against r²SCAN": {"on_each_member's_sign": {"agree": 5, "disagree": 0}, "on_each_pair's_order": {"agree": 9, "disagree": 0, "too_close_to_tell": 1}, "mean_difference": -0.04, "mean_absolute_difference_as_percent_of_the_mean_size": 2.2, "mean_absolute_difference_in_changes_between_members_as_percent_of_their_mean_size": 7.6}, "PBEsol against r²SCAN": {"on_each_member's_sign": {"agree": 5, "disagree": 0}, "on_each_pair's_order": {"agree": 9, "disagree": 0, "too_close_to_tell": 1}, "mean_difference": 0.094, "mean_absolute_difference_as_percent_of_the_mean_size": 4.0, "mean_absolute_difference_in_changes_between_members_as_percent_of_their_mean_size": 10.6}}}, {"quantity": "shift from the substrate's own line, of a surface atom that the species has changed, in eV", "methods_and_checks": ["Plane-wave PAW DFT in VASP 6.6.1, as the difference of total energies with and without a core hole, corrected on a surface for the hole's periodic images. Each functional takes the same structure, which r²SCAN+rVV10 in our DFT code relaxed, mostly from a learned potential's proposal. Each element's binding energies are tied to one measured line, so the functionals' agreement on their size shows little, and it's their changes between members that test them. The runs have a frozen core, and on our test molecules r²SCAN's 2p shifts of Al, Si, P and S were on average 6 to 7% larger than all-electron PySCF's, by up to 0.6 eV, and some metals' were off by as large a share or more. A small shift whose initial- and final-state parts nearly cancel can be off by a larger one. A member with unlike atoms of an element gives the sort that its note names. Unless the quantity names an element, that atom can be of another element from one member to the next, as the one that binds comes first. Outside metals each face has its own zero, its vacuum level, so a change of binding energy between faces includes that of their potentials, and spectra wouldn't show it as it stands. Members can differ in their site and coverage, and their own records have the known errors."], "members": [{"member": "bare C54-TiSi₂(001)", "note": "2p3/2 of surface Ti bonded to 8 Si, and to Cl of the species; its sort is unchecked against measurements", "r²SCAN": 0.89, "RPBE": 0.82, "PBEsol": 0.82}, {"member": "bare CoSi₂(111), ending in a Si–Co–Si trilayer", "note": "2p3/2 of surface Co bonded to 7 Si, and to W of the species; its sort is unchecked against measurements", "r²SCAN": 0.34, "RPBE": 0.28, "PBEsol": 0.28}, {"member": "bare NiSi(010), in the setting Pnma, whose b is the shortest axis", "note": "2p3/2 of surface Ni bonded to 4 Si, and to Cl and W of the species; its sort is unchecked against measurements", "r²SCAN": -0.74, "RPBE": -0.7, "PBEsol": -0.67}, {"member": "bare NiAl(110)", "note": "2p3/2 of surface Al bonded to 6 Ni and 4 Al, and to Cl of the species; its sort is unchecked against measurements", "r²SCAN": 0.46, "RPBE": 0.43, "PBEsol": 0.44}, {"member": "bare RuAl(110)", "note": "3d5/2 of surface Ru bonded to 6 Al and 4 Ru, and to W and Cl of the species; its sort is unchecked against measurements", "r²SCAN": 0.84, "RPBE": 0.78, "PBEsol": 0.77}], "agreement": {"margin": 0.1, "all methods": {"on_each_member's_sign": {"agree": 5, "disagree": 0}, "on_each_pair's_order": {"agree": 9, "disagree": 0, "too_close_to_tell": 1}}, "RPBE against r²SCAN": {"on_each_member's_sign": {"agree": 5, "disagree": 0}, "on_each_pair's_order": {"agree": 9, "disagree": 0, "too_close_to_tell": 1}, "mean_difference": -0.036, "mean_absolute_difference_as_percent_of_the_mean_size": 8.0, "mean_absolute_difference_in_changes_between_members_as_percent_of_their_mean_size": 6.6}, "PBEsol against r²SCAN": {"on_each_member's_sign": {"agree": 5, "disagree": 0}, "on_each_pair's_order": {"agree": 9, "disagree": 0, "too_close_to_tell": 1}, "mean_difference": -0.03, "mean_absolute_difference_as_percent_of_the_mean_size": 8.9, "mean_absolute_difference_in_changes_between_members_as_percent_of_their_mean_size": 8.8}}}]}